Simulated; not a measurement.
{"formula": "CsC2N5", "space_group": "C2/c", "property": "refractive index and optical absorption", "method": {"name": "r²SCAN by independent particles, moved to HSE06's gap, without excitons, local fields, phonons or spin–orbit coupling", "program": "dft", "known_error": "In our tests on 54 crystals with direct gaps over 1.2 eV, it missed the refractive index measured below the gap by 3% on average, while Abbe numbers were about a quarter too high, and absorption near the edge was often only half the measured."}, "notes": ["Local fields, which are strong in a molecule or a molecular ion, would lower the index most along its bonds, and can halve the birefringence.", "The remaining notes are on the crystal's structure and ground state.", "The gap in r²SCAN is typically 20 to 30% too narrow, by our tests."], "values": {"refractive_index_at_long_wavelengths": 1.69, "electronic_permittivity": 2.85, "refractive_index_at_589_nm": 1.72, "refractive_index_at_589_nm_by_polarisation": {"at 17° from c": 1.49, "at 14° from a": 1.68, "along b": 1.96}, "birefringence_at_long_wavelengths": 0.435, "birefringence_at_589_nm": 0.475, "abbe_number": 33, "onset_of_direct_absorption_at_1_per_μm_eV": 5.77, "onset_above_band_gap_eV": 0.17, "onset_of_direct_absorption_at_10_per_μm_eV": 5.92, "direct_absorption_at_589_nm_per_μm": 0, "efficiency_of_an_ideal_solar_cell_0.5_μm_thick_by_direct_absorption_percent": 0.0}, "structure": {"cell": {"a": 8.424, "b": 11.095, "c": 6.908, "beta": 120.76}, "sites": [["Cs", "4e", 0, 0.1122, 0.25], ["C", "4e", 0, 0.5779, 0.25], ["C", "4e", 0, 0.7052, 0.25], ["N", "4e", 0, 0.8095, 0.25], ["N", "8f", 0.0871, 0.3981, 0.2758], ["N", "8f", 0.147, 0.4894, 0.7937]], "relaxed_in": "r²SCAN", "starting_structure": "a measured one from the Crystallography Open Database"}, "ground_state": {"method": "r²SCAN", "program": "dft", "energy_above_hull_meV_per_atom": 246, "magnetic_order": "none"}, "notes_on_the_results": {"notes": ["Every transition is moved up by 0.90 eV, which makes the least direct gap 5.59 eV, as in HSE06. That is also its band gap.", "The transition across r²SCAN's least direct gap, at Γ, is forbidden or nearly so: its Kane energy 2|p|²/m is under 0.01 eV. The first transition at that point whose mean Kane energy is 1 eV or more lies 0.42 eV higher.", "Some polarisation reaches 1 per μm at 5.66 eV, and at 5.83 eV all of them do, a spread of 0.17 eV. The first polarisation lies at 4° from a and the last at 42° from c, 83° apart.", "Up to 13 eV, the mean ε₂, smoothed, has 6 peaks, of which the lowest in energy and the most prominent are 9.3 at 6.1 eV, 4.1 at 7.0 eV, 4.4 at 7.8 eV and 2.9 at 9.6 eV.", "The onsets share the error of HSE06's gap. In our tests on crystals other than halides to which it gave 4 to 6 eV, HSE06 missed 14 measured band gaps by 0.4 eV on average, nearly always too narrow, and 28 edges of absorption by as much, either way."]}, "run_times": {"this_property": ["HSE06 single point with band energies (16 atoms, 3×3×3 k-mesh, bands at 5 k-points): 21 s on 16 vCPUs (AMD EPYC).", "r²SCAN single point with independent-particle optics, 2 runs (16 atoms, 4×4×4 k-mesh): 16 s (1 k-point for the optics, 34 empty bands) and 5.3 min (56 empty bands) on 4 vCPUs (AMD EPYC).", "Together these used 28 vCPU-minutes."]}}